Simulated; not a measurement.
{"formula": "Rb2LiVBr6", "space_group": "C2/m", "property": "magnetic ground state among collinear orders", "method": {"name": "r²SCAN+U+rVV10 (U = 1 eV on V)", "program": "dft", "known_error": "On oxides and halides with a U in our tests, it told rightly whether a magnet has a net moment or is an antiferromagnet in 158 of 184, missed measured ordered moments by 0.3 μB on average, and gave an order to 10 of 11 that really have none. Its competing phases and elements may have used any of our builds. Put on one zero, their energies agreed within 0.13 meV per atom in nine of ten, but about one magnetic run in fifty ended in another state."}, "notes": ["The moments are spins alone, and a site's is that within a sphere whose radius is about 0.4 of its atom's shortest bond.", "In our tests on five chlorides and bromides, the gap in r²SCAN with a U was up to 1.5 eV too narrow.", "With a U, an order of the d orbitals can distort a crystal far more than it really does."], "caution": "Some of these results are doubtful; see the notes after them.", "values": {"magnetic_order": "antiferromagnetic", "kind_of_order_is_decided_in_this_method": true, "net_moment_μB_per_formula_unit": 0.0, "site_moments_μB": {"V": [1.84, -1.84]}, "list_of_orders": [{"order": "the ground state's order (spins opposed in all of the V–V pairs at 6.32 Å, half at 7.31 Å and all at 7.33 Å)", "energy_meV_per_magnetic_atom": -1.1}, {"order": "spins opposed in all of the V–V pairs at 6.32 Å, none at 7.31 Å and none at 7.33 Å", "energy_meV_per_magnetic_atom": -1.0}, {"order": "spins opposed in all of the V–V pairs at 6.32 Å, all at 7.31 Å and none at 7.33 Å", "energy_meV_per_magnetic_atom": -0.9}, {"order": "spins opposed in none of the V–V pairs at 6.32 Å, half at 7.31 Å and all at 7.33 Å", "energy_meV_per_magnetic_atom": -0.1}, {"order": "parallel spins", "energy_meV_per_magnetic_atom": 0}]}, "structure": {"cell": {"a": 12.657, "b": 7.33, "c": 6.323, "beta": 94.07}, "sites": [["Rb", "4i", 0.3307, 0, 0.2603], ["Li", "2a", 0, 0, 0], ["V", "2c", 0, 0, 0.5], ["Br", "4i", 0.1646, 0, 0.7613], ["Br", "8j", 0.0812, 0.2452, 0.2766]], "relaxed_in": "r²SCAN+U+rVV10 (U = 1 eV on V)", "starting_structure": "a calculated one, made by putting other elements into a structure from the Materials Project or the Crystallography Open Database and relaxing it with the learned potential PET-OMat"}, "ground_state": {"method": "r²SCAN+U+rVV10", "program": "dft", "energy_above_hull_meV_per_atom": 0}, "notes_on_the_results": {"notes": ["By their coarse meshes of k-points, the list's energies can be several meV off.", "The crystal's relaxation began in space group P-3m1 with 10 atoms in the primitive cell, and didn't keep that symmetry.", "Spins are opposed in all of the V–V pairs at 6.32 Å and in half at 7.31 Å. The spins form alternating (−1 1 1) layers, 4.6 Å apart. With its spins parallel, the net moment is 2.00 μB per formula unit, which counts the spin outside the spheres too.", "This is the lowest state found from seven collinear starts. The list's distances and energies, per V, are from rougher runs with fewer k-points, on the structure relaxed from parallel spins. With the full k-points, and relaxed only where that promised a gain, this state lies 1.1 meV per V below parallel spins. Relaxing this order promised next to no gain, so its structure is the one to which the parallel start relaxed. The list leaves out further states, from +0.1 up.", "The electrons with a U may settle in several states, and this is the lowest that a search found in this cell. The orbitals with a U have less symmetry than the starting structure, and the atoms were free to follow. A run that starts from free atoms' orbitals, with high parallel spins, ends instead in a metal. That lies 36 meV per atom above the lowest state that a search of the orbitals finds, with both on a starting guess that a learned potential had relaxed and DFT hadn't."]}}